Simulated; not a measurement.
{"step": "H in the O vacancy + H on a nearby anion → the vacancy + H₂, in a cell of charge +2", "site": "a vacancy of O", "place": "2.3 Å into the amorphous InGa₃Zn₂O₈ from interface 2, amorphous InGa₃Zn₂O₈ over amorphous Al₂O₃", "stack": "amorphous Al₂O₃ on amorphous InGa₃Zn₂O₈", "series": ["the reactions of one O vacancy (at O76, a vacancy of O) in a stack of amorphous Al₂O₃ on amorphous InGa₃Zn₂O₈, by the reagent", "the step H in the O vacancy + H on a nearby anion → the vacancy + H₂, in a cell of charge +2, at the O vacancy of amorphous InGa₃Zn₂O₈ in a stack of amorphous Al₂O₃ on amorphous InGa₃Zn₂O₈, by its depth at interface 2, amorphous InGa₃Zn₂O₈ over amorphous Al₂O₃", "H in the O vacancy + H on a nearby anion → the vacancy + H₂, in a cell of charge +2, at the vacancy that O76 leaves in a stack of amorphous Al₂O₃ on amorphous InGa₃Zn₂O₈, and in stacks made from the same glass, by the channel's share of In among In and Ga"], "model": "The clean cell has 270 atoms and is 11.0 × 11.0 Å in the plane. It repeats 14 Å of amorphous InGa₃Zn₂O₈ and 11 Å of amorphous Al₂O₃, with no vacuum. The periodic stack has 14 Å of amorphous InGa₃Zn₂O₈ and 11 Å of amorphous Al₂O₃, with two abrupt interfaces and no hydrogen. Both glasses were melted and quenched together, with walls to keep their cations from mixing, on the learned potential NEP89, and then annealed on the learned potential PET-MAD, while a restraint kept the layers from polarising along the normal. This one was chosen from 8 that r²SCAN relaxed, by their energies, gaps, built-in fields and odd coordinations. It was quenched as InGaZnO₄, and Ga then replaced half of the In, evenly in depth and on the sites with fewer neighbours. r²SCAN aged it by keeping whichever of 1022 local disturbances lowered it, and relaxed its atoms and its period at a fixed area. The glass rearranged on that replacement, with atoms moving by up to 2.2 Å, so a site may have other neighbours than in the InGaZnO₄ stack. It is one model of many possible local structures.", "method": "Plane-wave PAW DFT in our DFT code, with waves that fade out about a cutoff of 510 eV and end at 561, the one k-point (¼, ¼, ¼) and 0.01 eV of Gaussian smearing. A model of springs sketched routes for this step, with its possible partners and the sides from which they meet. A learned potential followed those, and proposed 4 routes. The meta-GGA r²SCAN took a single point at each one's top, and relaxed the ends of the lowest 3, with all atoms free in a fixed lattice. It ran a climbing-image nudged elastic band of five inner images on 1 of them. The screened hybrid HSE06 then relaxed that route's ends and band again. The values in the double range-separated hybrid HISS are single points on HSE06's structures. A charge's periodic images are removed by this study's own solution of Komsa and Pasquarello's model for layered dielectrics. A band edge is the bulk's in the same functional, lined up by the potential in its layer. Every functional's start, top and end were solved with a search for lower electronic states. This is one step at one site of one model, and another mechanism can be lower. The energies have no vibrations, tunnelling or temperature.", "known_errors": "Against 10 measured activation energies of H₂'s reaction with dangling bonds and of the H's loss, with zero-point terms, HSE06 was 0.35 eV off on average (16% of their size). That missed our marks, but beat predicting no change between like cases. The others' mean misses were: HISS 0.36 eV (17%), r²SCAN 0.39 eV (18%). At the Si and Ge of a channel, its barriers counted from H₂ in the gas were on average 0.33 eV too low (21%), and its energies to free an H atom 0.48 eV too high (18%). Some of the measured barriers count from H₂ dissolved in the oxide, which could move that first error by 0.1 eV (6%) either way. Those are all in Si, SiGe, SiC or SiO₂, and no other material's, passivant's or step's energy was checked. In 162 cases drawn at random, a wider search from another seed found a top over 0.1 eV lower in r²SCAN for 11, by up to 1.05 eV (65% of its barrier). In 124 cases, VASP's r²SCAN barrier on the same structures differed by 0.01 eV on average (0.9%).", "notes": ["In HSE06 and r²SCAN the end's H₂ is stretched, so it is bound to the site and not free.", "In HSE06 an atom over 5 Å away moves by over 0.4 Å between the ends, so the energies may include a change in the stack itself.", "In HSE06 and r²SCAN the end lies under 0.03 eV below the top, and so is hardly a minimum.", "In HSE06 the path from the end has to climb at least 0.54 eV out of a well past the top, which is more than its barrier. So no rate is given that way.", "In HSE06 the path passes a well of at least 0.54 eV, so it is more than one step, and only one of its tops was climbed.", "In r²SCAN the path from the end has to climb at least 0.33 eV out of a well past the top, which is more than its barrier. So no rate is given that way.", "In r²SCAN the path passes a well of at least 0.33 eV, so it is more than one step, and only one of its tops was climbed.", "In r²SCAN another route's start, with the reactants placed otherwise, lies 0.59 eV under this one's, so the barrier from there is that much higher.", "The two paths differ in whether Zn49–O88, Al165–O222 and Al170–O222 change, so some of the functionals' spread may come from that."], "conventions": "The reaction energy is the end's less the start's. Each is this route's own local minimum, with the reactants or the products side by side, and their lowest form can lie well under it. Atoms keep their numbers in the clean stack, but for added ones and the site's own H, which follow those, and z runs across the layers. Each near atom is given in one periodic image, so a bond may cross the cell's edge. An IAO charge is an atom's charge in our DFT code's intrinsic atomic orbitals. This thin cell's gap is wider than the bulk's, so it can hold a carrier on atoms that it would leave in a thick layer.", "bonds_in_HSE06": {"broken": ["Ga20–H271", "Ga34–O135", "Zn49–O88", "O67–H272", "Al165–O222"], "formed": ["Ga24–O231", "Ga32–O135", "Al170–O222", "H271–H272"]}, "barrier_eV": {"HSE06": 1.49, "HISS": 1.54, "r²SCAN": 1.47}, "reverse_barrier_eV": {"HSE06": 0.01, "HISS": 0.02, "r²SCAN": 0.0}, "reaction_energy_eV": {"HSE06": 1.49, "HISS": 1.51, "r²SCAN": 1.47}, "agreement_of_the_functionals": {"spread_of_the_barrier": "0.07 eV, or 5% of HSE06's barrier", "all_give_the_reaction_energy_one_sign": true}, "paths": {"HSE06": {"distance_along_it_angstrom": [0.0, 2.0, 3.52, 5.63, 6.49, 8.58, 8.89], "uncorrected_energy_eV": [0.0, 0.65, 0.26, 0.12, 0.11, 1.45, 1.44], "lengths_angstrom": {"Ga20–H271": [1.62, 1.63, 1.62, 1.62, 1.61, 1.89, 2.0], "Ga24–O231": [2.61, 2.05, 2.13, 2.17, 2.52, 2.17, 2.14], "In26–H271": [2.21, 2.31, 2.2, 2.19, 2.22, 2.58, 2.5], "Ga28–H271": [2.81, 2.94, 2.88, 2.88, 2.76, 2.8, 2.72], "Ga32–O135": [2.92, 2.86, 2.84, 2.88, 2.73, 2.15, 2.15], "Ga34–O135": [2.11, 2.13, 2.2, 2.13, 2.32, 2.72, 2.71], "Zn48–H271": [2.48, 2.7, 2.59, 2.55, 2.6, 2.65, 2.72], "Zn49–O88": [2.24, 2.3, 2.34, 2.31, 2.45, 2.54, 2.55], "O67–H272": [0.97, 0.97, 0.97, 0.97, 0.97, 1.58, 1.78], "Al165–O222": [2.15, 2.71, 2.63, 2.69, 2.67, 2.7, 2.71], "Al170–O222": [2.67, 2.16, 2.25, 2.17, 2.19, 2.19, 2.19], "H271–H272": [2.85, 1.58, 2.26, 2.49, 2.62, 0.81, 0.78]}}, "r²SCAN": {"distance_along_it_angstrom": [0.0, 0.93, 1.69, 3.1, 4.19, 5.02, 5.24], "uncorrected_energy_eV": [0.0, 0.26, 0.66, 0.33, 0.72, 1.39, 1.39], "lengths_angstrom": {"Ga20–H271": [1.61, 1.61, 1.62, 1.61, 1.62, 1.92, 2.01], "Ga24–O231": [2.54, 2.39, 2.41, 2.24, 2.32, 2.15, 2.13], "In26–H271": [2.19, 2.2, 2.3, 2.23, 2.42, 2.54, 2.48], "Ga28–H271": [2.8, 2.86, 2.91, 2.8, 2.79, 2.76, 2.71], "Ga32–O135": [2.91, 2.81, 2.82, 2.75, 2.4, 2.2, 2.19], "Ga34–O135": [2.11, 2.12, 2.11, 2.18, 2.4, 2.58, 2.58], "Zn48–H271": [2.49, 2.61, 2.67, 2.65, 2.71, 2.65, 2.7], "O67–H272": [0.97, 0.97, 0.98, 0.97, 0.99, 1.64, 1.79], "H271–H272": [2.85, 2.17, 1.5, 2.08, 1.38, 0.8, 0.78]}}}, "hydrogen's_vibrations_in_r²SCAN": {"moving_atoms_with_all_others_held": ["H271", "H272"], "harmonic_modes_per_cm": {"start": [622, 692, 885, 951, 1683, 3528], "top": [320, 538, 653, 888, 1057, 3354], "end": [326, 508, 621, 728, 907, 3749]}, "note": "The top's unstable mode needs atoms that are held here, so it isn't among these, and the top's zero-point term keeps a mode too many.", "zero_point_energy_to_add_eV": {"barrier": {"H": -0.096, "D": -0.068}, "reverse_barrier": {"H": -0.002, "D": -0.001}, "reaction_energy": {"H": -0.094, "D": -0.067}}}, "rates": {"about": "Estimates as (kT/h) exp(−barrier/kT), with any zero-point term above, and with no entropy or tunnelling. They are for atoms that already lie as at that end, so the supply of a reactant isn't in them. A barrier under 0.15 eV has none, nor has a path with no top between its ends, or an end that is held or that lies over a dip. The isotope ratio is from the harmonic partition functions of the modes above. An error of 0.1 eV is a factor of 18 at 125 °C, and of 6 at 400 °C.", "forward at 125 °C": {"log10_per_second": {"HSE06": -4.7, "HISS": -5.4, "r²SCAN": -4.5}, "spread_in_decades": 0.9, "rate_over_that_with_D_for_every_moving_H": 1.8}, "forward at 400 °C": {"log10_per_second": {"HSE06": 2.7, "HISS": 2.3, "r²SCAN": 2.9}, "spread_in_decades": 0.6, "rate_over_that_with_D_for_every_moving_H": 1.3}}, "electrons_in_HSE06": {"gap of amorphous InGa₃Zn₂O₈, eV": 2.86, "start": {"iao_charges": {"H271": -0.21, "H272": 0.4, "Ga20": 0.89, "Ga28": 1.14, "Zn48": 1.5, "In26": 1.2, "O67": -0.82}}, "top": {"iao_charges": {"H271": -0.09, "H272": 0.17, "Ga20": 1.01, "Ga28": 1.11, "Zn48": 1.5, "In26": 1.22, "O67": -0.94}}, "end": {"iao_charges": {"H271": -0.05, "H272": 0.13, "Ga20": 1.02, "Ga28": 1.11, "Zn48": 1.5, "In26": 1.22, "O67": -0.95}}}, "ends_in_HSE06": {"start": [{"atom": "H271", "bonds_angstrom": {"Ga20": 1.617}}, {"atom": "H272", "bonds_angstrom": {"O67": 0.968}}, {"atom": "Ga20", "bonds_angstrom": {"H271": 1.617, "O265": 1.814, "O87": 1.834, "O63": 1.942}, "bond_angles_degrees": [100.1, 105.0, 105.8, 108.9, 114.2, 122.9]}, {"atom": "Ga28", "bonds_angstrom": {"O114": 1.832, "O77": 1.874, "O94": 1.915, "O214": 1.922}, "bond_angles_degrees": [79.9, 88.9, 104.2, 107.4, 143.8, 146.9]}, {"atom": "Zn48", "bonds_angstrom": {"O247": 1.924, "O93": 1.929, "O67": 2.037, "O121": 2.081}, "bond_angles_degrees": [86.0, 103.5, 106.1, 112.7, 116.2, 127.2]}, {"atom": "In26", "bonds_angstrom": {"O93": 2.082, "O80": 2.113, "O69": 2.117, "O198": 2.175, "O214": 2.413}}, {"atom": "O67", "bonds_angstrom": {"H272": 0.968, "Ga34": 2.022, "Zn48": 2.037, "In22": 2.258}, "bond_angles_degrees": [91.3, 93.6, 100.9, 102.6, 111.3, 152.4]}], "end": [{"atom": "H271", "bonds_angstrom": {"H272": 0.775}}, {"atom": "H272", "bonds_angstrom": {"H271": 0.775}}, {"atom": "Ga20", "bonds_angstrom": {"O265": 1.756, "O87": 1.794, "O63": 1.856}, "bond_angles_degrees": [115.9, 118.5, 123.3]}, {"atom": "Ga28", "bonds_angstrom": {"O114": 1.857, "O77": 1.901, "O214": 1.916, "O94": 1.939}, "bond_angles_degrees": [78.9, 87.1, 104.0, 105.0, 137.6, 158.8]}, {"atom": "Zn48", "bonds_angstrom": {"O247": 1.925, "O93": 1.961, "O67": 1.995, "O121": 2.074}, "bond_angles_degrees": [84.8, 104.2, 113.2, 116.1, 116.4, 118.1]}, {"atom": "In26", "bonds_angstrom": {"O69": 2.088, "O80": 2.109, "O93": 2.112, "O198": 2.132, "O214": 2.468}}, {"atom": "O67", "bonds_angstrom": {"Ga34": 1.85, "Zn48": 1.995, "In22": 2.086}, "bond_angles_degrees": [94.1, 101.5, 164.2]}]}, "near_atoms_in_HSE06_angstrom": {"start": {"H272": [-1.28, -0.29, 1.53], "H271": [0.85, -0.4, -0.36], "O67": [-1.48, -0.19, 0.59], "Zn48": [-1.0, -2.04, -0.11], "Ga20": [1.66, -0.01, 0.98], "O77": [0.07, 2.25, -0.81], "In22": [-1.67, 2.05, 0.36], "O93": [-0.15, -2.47, -1.79], "O265": [0.91, -0.04, 2.63], "Ga28": [0.46, 1.44, -2.45], "O63": [2.35, 1.77, 0.64], "O87": [2.93, -1.33, 0.98], "In26": [1.84, -1.86, -1.7], "O247": [-0.3, -2.93, 1.45], "O203": [-0.37, 2.64, 1.9], "O214": [1.15, -0.16, -3.27], "Ga34": [-3.45, -0.51, 0.21], "O114": [-1.32, 1.56, -2.89], "O121": [-3.04, -2.41, -0.13], "O80": [3.22, -0.26, -1.77], "Zn49": [3.29, 1.93, -1.12], "O231": [-3.53, 1.38, 0.82], "O135": [-3.03, -0.63, -1.85], "O94": [2.25, 2.0, -2.85], "O198": [2.72, -3.53, -0.62], "Zn45": [-0.14, -4.53, 0.45], "O195": [-3.94, -0.79, 2.15], "Zn46": [-2.01, 3.36, -2.56], "Al148": [2.99, 0.42, -3.55], "Al177": [0.27, -0.46, -4.8], "O88": [2.27, 3.92, -1.24], "O110": [-1.9, 1.13, 4.23], "Zn42": [4.77, -0.92, 1.4], "Zn52": [3.6, 2.33, 2.15], "O69": [2.91, -2.78, -3.28], "Ga24": [-4.55, 0.68, 3.12], "Al155": [2.41, 3.85, -3.19], "O99": [0.94, 3.55, -4.44], "O222": [0.87, -1.9, -5.51], "Ga32": [5.05, -0.68, -1.9], "Al170": [2.05, -3.95, -4.26], "Al165": [-0.11, -3.71, -6.16]}, "top, those over 0.1 Å from the start": {"H272": [0.0, 0.0, 0.0], "H271": [0.77, -0.02, -0.26], "O67": [-1.58, -0.06, 0.15], "Ga20": [1.85, 0.21, 1.27], "O77": [0.08, 2.41, -0.85], "O93": [0.01, -2.35, -1.78], "O265": [1.0, 0.03, 2.8], "Ga28": [0.53, 1.62, -2.52], "O63": [2.39, 1.88, 0.64], "O87": [2.79, -1.23, 0.73], "In26": [2.05, -1.79, -1.64], "O214": [1.2, -0.05, -3.16], "Ga34": [-3.36, -0.52, 0.45], "O80": [3.43, -0.2, -1.78], "Zn49": [3.4, 1.78, -1.11], "O231": [-3.55, 1.48, 1.22], "O135": [-3.4, -0.74, -2.26], "O94": [2.39, 2.06, -2.81], "O195": [-3.89, -0.85, 2.22], "Al148": [3.12, 0.45, -3.53], "Al177": [0.37, -0.48, -4.69], "O88": [2.29, 4.06, -1.28], "Zn42": [4.72, -0.88, 1.18], "Zn52": [3.71, 2.45, 2.2], "O69": [3.0, -2.71, -3.25], "Ga24": [-4.5, 0.73, 3.02], "Al155": [2.47, 3.93, -3.18], "O99": [0.93, 3.45, -4.35], "O222": [1.22, -1.86, -5.24], "Ga32": [5.46, -0.63, -2.01], "Al170": [2.01, -3.69, -4.34], "Al165": [-0.19, -3.95, -6.22]}, "end, those over 0.1 Å from the start": {"H272": [0.17, 0.02, -0.1], "H271": [0.89, 0.01, -0.37], "O67": [-1.6, -0.05, 0.14], "Zn48": [-0.99, -1.93, -0.15], "Ga20": [1.93, 0.23, 1.33], "O77": [0.08, 2.42, -0.86], "O93": [0.01, -2.34, -1.78], "O265": [1.0, 0.03, 2.8], "Ga28": [0.53, 1.64, -2.53], "O63": [2.41, 1.89, 0.64], "O87": [2.82, -1.22, 0.75], "In26": [2.05, -1.79, -1.65], "O214": [1.21, -0.04, -3.17], "Ga34": [-3.36, -0.53, 0.44], "O80": [3.43, -0.2, -1.78], "Zn49": [3.4, 1.77, -1.11], "O231": [-3.55, 1.49, 1.24], "O135": [-3.4, -0.74, -2.27], "O94": [2.4, 2.07, -2.8], "Al148": [3.12, 0.45, -3.53], "Al177": [0.37, -0.48, -4.7], "O88": [2.3, 4.07, -1.28], "Zn42": [4.76, -0.89, 1.2], "Zn52": [3.73, 2.48, 2.22], "O69": [3.0, -2.72, -3.26], "Ga24": [-4.49, 0.75, 3.01], "Al155": [2.48, 3.94, -3.17], "O99": [0.92, 3.43, -4.34], "O222": [1.23, -1.86, -5.24], "Ga32": [5.47, -0.63, -2.01], "Al170": [2.01, -3.7, -4.34], "Al165": [-0.19, -3.95, -6.22]}}, "other_routes_in_r²SCAN": ["Its end relaxed to quite another structure."], "run_times": ["r²SCAN relaxation in our DFT code (270 atoms): 85 s on 16 vCPUs (AMD EPYC).", "r²SCAN single point with a search for lower states in our DFT code, 4 runs (270 to 271 atoms): 135 to 219 s each on 16 vCPUs (AMD EPYC, Intel Xeon).", "sketches of the reaction's routes from a model of springs: 6 s on 2 vCPUs (AMD EPYC).", "searches for saddles and their ends with a learned potential, and not DFT (271 atoms): 38 s on one shared H100.", "r²SCAN single point in our DFT code, 4 runs (271 atoms): 42 to 112 s each on 16 vCPUs (AMD EPYC, Intel Xeon).", "r²SCAN relaxation of a reaction's end in our DFT code, 6 runs (271 atoms): 118 to 470 s each on 16 vCPUs (AMD EPYC, Intel Xeon).", "r²SCAN elastic band in our DFT code (271 atoms): 807 s on 16 vCPUs (AMD EPYC).", "HSE06 relaxation in our DFT code (270 atoms): 25 s on one H200.", "HSE06 single point with a search for lower states in our DFT code (270 atoms): 588 s on 32 vCPUs (AMD EPYC).", "HSE06 relaxation of a reaction's end in our DFT code, 2 runs (271 atoms): 22 to 31 s each on one H200.", "HSE06 elastic band in our DFT code (271 atoms): 113 s on one H200.", "HSE06 single point with a search for lower states in our DFT code, 3 runs (271 atoms): 35 to 39 s each on one H200.", "HISS single point with a search for lower states in our DFT code, 3 runs (271 atoms): 49 to 51 s each on one H200.", "HISS single point with a search for lower states in our DFT code (270 atoms): 559 s on 32 vCPUs (AMD EPYC).", "r²SCAN displacements of hydrogen in our DFT code, 3 runs (271 atoms): 252 to 335 s each on 16 vCPUs (AMD EPYC)."]}